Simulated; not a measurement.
{"formula": "HfO2", "space_group": "Pca2_1", "property": "band gap's change with temperature", "method": {"name": "the non-adiabatic theory of Allen, Heine and Cardona, with r²SCAN's electrons and harmonic phonons from displaced atoms in a supercell, and a learned potential's thermal expansion", "program": "VASP 6.6.1, with our DFT code for the Born charges, the electronic permittivity and the expansion's effect on the gap; UPET 0.3.1 for the learned potentials; phonopy 4.13.0 to test the phonons; and our own scripts for the force constants, the longest polar waves, Fröhlich's estimate and the expansion", "known_error": "In our tests on tetrahedral group IV, III–V and II–VI semiconductors, 12 slopes near 300 K were typically 12% off measurement, mostly too gentle, and 15 zero-point shifts 40% off (most against the values in Miglio et al., arXiv:2011.12765), mostly too large in size, but other crystals may err far more: in LiH the method missed nearly all of the gap's measured fall from 0 to 300 K."}, "notes": ["Each shift, and each change of the cell, is from the static crystal, whose atoms are at rest. A band edge's shift is positive upward in energy. The edges' wave vectors are the ground state's, and a real or warm crystal may order its valleys otherwise. Excitons, spin–orbit coupling and the phonons' anharmonicity are left out.", "The thermal expansion is by the quasi-harmonic approximation to first order, in the learned potential PET-OMAD, on a structure that the potential relaxed and DFT didn't. Its strains are put on the cell that is given, and DFT gives their effect on the gap.", "Such potentials' expansions are typically 10 to 20% off measurement, and sometimes far more, and they often err on which axis expands more.", "The phonons were calculated in one supercell, of 48 atoms and with one wave vector for its electrons, and interpolated to a mesh of 16×16×16, with a correction for longer polar waves.", "A broadening of the levels by 20 meV leaves the polar phonons' part of the slope unsure by about 20%, and usually too steep.", "The interpolation has the atoms' dipoles but not their quadrupoles, which overstates the piezoelectric coupling to sound, and can steepen the gap's fall by a few hundredths of a meV/K.", "With Hf, spin–orbit coupling can change an edge and its shift.", "Fröhlich's binding, αħω, is what the field of the polar phonons alone would give a carrier at its band edge, and is only for comparison. Its mass is the square of the mean of √m over directions and over the edge's bands, a polar phonon's energy from the edge.", "A band edge's k is in the reciprocal vectors of the cell that is given.", "The gap at 300 K is the ground state's gap without spin–orbit coupling plus the shift, so it has that gap's error.", "The remaining notes are on the crystal's structure and ground state.", "The gap in r²SCAN is typically 20 to 30% too narrow, by our tests."], "values": {"slope_at_300_K_meV_per_K": -0.74, "zero_point_shift_meV": -525, "shift_at_300_K_meV": -642, "change_from_0_to_300_K_meV": -117, "band_gap_at_300_K_in_r²SCAN_eV": 4.3, "by_vibrations_at_a_fixed_lattice": {"slope_at_300_K_meV_per_K": -0.71, "zero_point_shift_meV": -511, "shift_at_300_K_meV": -624}, "by_thermal_expansion": {"slope_at_300_K_meV_per_K": -0.03, "zero_point_shift_meV": -13, "shift_at_300_K_meV": -18}, "valence_edge_at_a_fixed_lattice": {"at": "Γ", "slope_at_300_K_meV_per_K": 0.39, "zero_point_shift_meV": 256, "shift_at_300_K_meV": 318}, "conduction_edge_at_a_fixed_lattice": {"at": "a point near k = (0.26, 0.5, 0.36)", "slope_at_300_K_meV_per_K": -0.32, "zero_point_shift_meV": -255, "shift_at_300_K_meV": -306}, "frohlich_coupling": {"hole": 3.4, "electron": 3.3}, "frohlich_binding_meV": {"hole": 257, "electron": 255}, "frohlich_mass_m_e": {"hole": 2.3, "electron": 2.2}, "mean_electronic_permittivity": 4.7, "mean_static_permittivity": 21.1, "mean_polar_phonon_meV": 76, "mean_phonon_meV": 46, "rms_displacement_along_one_axis_pm": {"O": {"0 K": 5.1, "300 K": 6.8}, "Hf": {"0 K": 2.7, "300 K": 5.4}}, "volume_change_in_a_learned_potential_percent": {"0 K": 0.62, "300 K": 0.91}, "axes_change_at_300_K_in_a_learned_potential_percent": {"a": 0.43, "b": 0.19, "c": 0.29}}, "measured": ["Measured on HfO2 (amorphous): band gap 5.7 eV (electron energy loss spectroscopy).", "Measured on HfO2 (phase not stated): band gap 5.8 eV (approximate).", "Measured on HfO2 (phase not stated): band gap 5.6 eV (approximate, gate dielectric).", "Measured on HfO2 (phase not stated): electronic permittivity 4 (refractive index squared).", "Measured on HfO2 (phase not stated): electronic permittivity 4 (from refractive index squared).", "Measured on HfO2 (orthorhombic ferroelectric, Pca21): static permittivity 30 (approximate value, polycrystalline film)."], "structure": {"cell": {"a": 5.247, "b": 5.03, "c": 5.059}, "sites": [["Hf", "4a", 0.0325, 0.233, 0], ["O", "4a", 0.133, 0.43, 0.3604], ["O", "4a", 0.2321, 0.9612, 0.7499]], "relaxed_in": "r²SCAN", "starting_structure": "a calculated one from the Materials Project"}, "ground_state": {"method": "r²SCAN", "program": "our DFT code", "energy_above_hull_meV_per_atom": 20, "band_gap_eV": 4.94, "band_gap_with_spin_orbit_eV": 4.9, "magnetic_order": "none"}, "notes_on_the_results": {"notes": ["A second learned potential, PET-MAD, gives its own expansion, likewise of a structure that it relaxed, which moves the gap by −13 meV at 0 K and −19 meV at 300 K, with a slope of −0.033 meV/K.", "Halving that mesh moves the shifts at 0 and 300 K by 1 and 4 meV, and the slope by 0.03 meV/K.", "In VASP's runs for the vibrations, the gap between the wave vectors of the ground state's edges is 4.89 eV before any shift.", "The remaining notes are on the crystal's structure and ground state.", "The crystal lies 20 meV per atom above another structure of this formula, a measured one (COD 1528988) in space group P2_1/c."]}, "run_times": {"this_property": ["Our DFT code, r²SCAN single point, 8 runs (12 atoms): from 16 s (96 k-points) to 48 s (300 k-points) on 4 vCPUs, summing to 4.9 min.", "Our DFT code, r²SCAN DFPT permittivity and Born charges with their ground state (12 atoms, 96 k-points): 69 s on 16 vCPUs (AMD EPYC).", "The learned potential PET-OMAD, relaxation, and quasi-harmonic phonons in supercells (12-atom unit cell): 99 s on 4 vCPUs (Intel Xeon).", "Our DFT code, r²SCAN single point with band energies, 12 runs (12 atoms, 96 k-points): from 21 s (bands at 17 k-points) to 38 s (bands at 38 k-points) on 4 vCPUs, summing to 5.9 min.", "The learned potential PET-MAD, relaxation, and quasi-harmonic phonons in supercells (12-atom unit cell): 2.0 min on 4 vCPUs (Intel Xeon)."]}}